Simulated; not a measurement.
{"material": "amorphous SiO₂/largely crystalline HfO₂ with an oxide layer of 50% Be and 50% Y", "family": "dipole layers between amorphous silica and largely crystalline hafnia", "design": {"dopant": "Be", "codopant": "Y", "share": 50}, "added_cations_1e14_per_cm2": {"Be": 3.63, "Y": 3.63}, "method": "Learned potentials made this structure. NEP89 quenched the two films, and PET-MAD relaxed them, and then, with every mass set to 25 u, melted the middle of the stack at 5000 K, held it at 3200 K for 4.5 ps, cooled it to 1400 K in 9 ps and then to 100 K, and relaxed it. r²SCAN at 500 eV (PAW, Γ point, dipole correction) then relaxed it for up to 12 steps, towards 0.12 eV/Å. Atoms tagged 0 stayed where the potentials put them, and those tagged 2 moved as one body. The undoped stacks' and crystalline oxides' values were calculated beforehand in the DFT code, with the same PAW files. A threshold shift is the vacuum step of a blank, which is the same stack with a layer of HfO₂, less this stack's.", "check_against_measurements": "This method missed its check: for six elements, differences between mean shifts were 0.32 V off, where 0.25 was allowed and predicting no change gives 0.44. That supports a large change's direction, and not its size. The other quantities are unchecked. No measured shift was compared for Be. Measured with Y alone, in other stacks: −0.14 V for 0.1 nm of its oxide, and −0.22 V for 0.7 nm (Zheng et al., IEEE Transactions on Electron Devices, 2022).", "limits": "There is no silicon channel, gate metal or fixed charge, and the layer was put at the interface by hand. The potentials have no explicit long-range electrostatics. PET-MAD's energies favour large dipoles more than r²SCAN's do, so it probably exaggerates differences between layers. The slab's free faces can set its gap. The melt's height is fixed by an assumed volume for each oxide, which the added thickness mostly repeats.", "note": "This is one small glass. Its step scatters from glass to glass by 0.6 to 1.2 V, depending on the layer, so only the mean of many is a prediction. A state's shares are as the DFT code divides it among the atoms, and another division would give other shares.", "zero_of_the_shifts": "The blank only adds HfO₂ to HfO₂, which should shift nothing, yet its vacuum step lies 0.26 ± 0.05 V from that of the stack with no layer, for an unknown cause. So the zero of these shifts is unsure by about that much, and those from the blank were mostly more negative than the measured ones. This layer's mean shift is negative from the blank and positive from the stack with no layer, so the calculation doesn't show which way it moves a threshold.", "threshold_shift_of_all_cells_V": {"mean": -0.148, "standard_error": 0.07, "cells": 128, "mean_from_the_stack_with_no_layer": 0.117}, "r2SCAN": {"vacuum_step_hafnia_less_silica_eV": -0.577, "slab_gap_eV": 3.834, "highest_filled_state_shares": {"Si": 0.0, "O": 0.95, "Hf": 0.04, "Be": 0.0, "Y": 0.01}, "lowest_empty_state_shares": {"Si": 0.45, "O": 0.54, "Hf": 0.0, "Be": 0.0, "Y": 0.01}, "threshold_shift_V": -0.828, "largest_force_left_eV_per_angstrom": 0.076, "dopants": {"Be": {"effective_coordination_number": 3.23, "oxygen_bond_angstrom": 1.565, "share_of_its_oxygens_on_Si": 0.36, "share_of_its_oxygens_on_Hf": 0.55}, "Y": {"effective_coordination_number": 5.29, "oxygen_bond_angstrom": 2.263, "share_of_its_oxygens_on_Si": 0.58, "share_of_its_oxygens_on_Hf": 0.47}}, "Si_O_Si_bridges": 39, "oxygens_on_one_Si": 17, "O_O_bonds": 0}, "structure_from_the_learned_potentials": {"cell_angstrom": [10.5, 10.5, 28.0], "elements": "Si O Si O O Si Si O Si O O O O Si O Si O O O O Si O Si O O Si Si Si O O O O Si O O Si O O O Si O O O Si O Si O O O O O O O Si Si O O O O O O O Si Si Si O Si O O Si O O O Hf O O O Hf Hf O Hf O O O O O O O O O O Hf O O O Hf O O O Hf O O O O O Hf O O O Hf O Hf O Hf Hf O Hf O O O O O Hf Hf O Hf Hf O O O Hf O Hf Hf O O Hf O O O Hf O Hf Hf Be Y Y O O O Be O O O Be O Y O O Be Y O", "tags": "000011000110111111111010000111101010110101001101010011001110000000001100122111212212122122211111112122112221221221221211122211112212211221222111111111111111111111", "positions_angstrom": [[4.75, 7.036, 8.462], [2.42, 5.132, 5.716], [0.911, 1.338, 5.981], [9.968, 1.146, 5.212], [9.056, 5.536, 14.231], [7.411, 5.701, 9.136], [4.015, 5.354, 6.094], [6.361, 6.863, 8.672], [9.177, 10.267, 5.645], [10.163, 8.242, 9.609], [2.853, 1.204, 12.954], [8.077, 5.046, 7.815], [0.712, 0.12, 13.291], [1.272, 1.646, 13.037], [3.297, 5.22, 13.022], [9.087, 7.701, 10.72], [2.22, 4.674, 10.593], [8.565, 6.302, 10.083], [4.849, 3.541, 15.871], [2.183, 8.626, 9.302], [1.312, 4.615, 9.236], [4.184, 5.686, 7.703], [3.005, 8.19, 10.658], [8.884, 2.545, 7.927], [4.571, 6.675, 5.306], [6.017, 2.934, 6.069], [1.333, 4.062, 6.31], [7.126, 3.789, 11.377], [9.698, 7.488, 12.226], [5.96, 9.956, 12.535], [3.255, 9.461, 11.612], [9.097, 10.41, 7.285], [9.971, 2.54, 10.626], [2.568, 8.235, 5.325], [5.981, 2.813, 11.838], [8.727, 3.839, 6.954], [5.8, 1.275, 14.664], [5.395, 0.834, 9.825], [7.56, 3.459, 5.864], [7.465, 9.424, 12.366], [10.188, 4.301, 6.317], [6.722, 4.484, 9.951], [1.618, 2.688, 5.475], [0.97, 7.788, 8.678], [1.07, 6.167, 8.794], [6.159, 2.616, 15.469], [4.386, 8.223, 7.402], [0.658, 2.213, 11.65], [6.209, 0.022, 7.321], [9.72, 1.127, 9.772], [0.701, 8.116, 7.143], [10.209, 9.089, 5.125], [10.496, 3.766, 9.672], [2.116, 5.548, 12.006], [6.171, 10.5, 5.691], [0.667, 1.459, 7.581], [7.666, 8.658, 13.85], [7.288, 5.006, 12.444], [4.242, 7.379, 9.954], [5.818, 1.536, 5.23], [7.659, 10.104, 5.115], [1.819, 3.884, 7.831], [4.148, 8.184, 5.779], [5.887, 1.155, 8.431], [1.2, 8.951, 5.839], [4.926, 4.071, 5.677], [9.696, 1.158, 8.171], [5.078, 9.391, 5.19], [8.575, 3.027, 11.257], [7.484, 5.051, 14.041], [1.77, 10.483, 5.851], [5.759, 2.565, 7.64], [6.582, 7.658, 19.236], [4.412, 2.439, 22.46], [0.412, 9.443, 20.872], [7.036, 4.199, 19.212], [7.268, 3.591, 14.736], [5.818, 9.385, 18.685], [7.078, 7.689, 21.358], [1.125, 9.578, 17.02], [4.415, 5.938, 22.459], [3.269, 0.69, 22.882], [6.795, 0.644, 19.2], [5.711, 7.688, 22.83], [9.805, 3.402, 16.858], [0.414, 5.941, 20.872], [5.662, 9.442, 20.874], [2.491, 7.425, 16.517], [0.459, 4.189, 22.827], [8.188, 2.439, 21.069], [8.19, 5.94, 21.067], [3.298, 3.458, 17.246], [5.207, 7.46, 16.441], [9.655, 1.012, 18.513], [1.903, 4.199, 18.846], [5.674, 5.842, 18.766], [1.808, 2.128, 17.061], [6.522, 9.841, 16.875], [8.518, 4.19, 22.88], [1.723, 6.181, 18.085], [5.66, 2.44, 20.873], [3.27, 7.69, 22.881], [6.944, 2.212, 16.935], [1.33, 7.801, 19.19], [0.409, 2.438, 20.869], [9.664, 2.438, 22.457], [3.268, 4.19, 22.885], [9.124, 0.051, 15.486], [5.71, 4.188, 22.829], [9.666, 9.438, 22.46], [3.957, 9.237, 18.042], [9.663, 5.938, 22.457], [0.462, 0.69, 22.829], [8.89, 4.846, 17.839], [1.827, 4.19, 21.356], [2.94, 9.44, 21.07], [2.771, 0.295, 17.282], [5.662, 5.939, 20.872], [8.907, 9.148, 18.074], [10.39, 6.027, 17.245], [1.63, 0.626, 19.186], [8.52, 0.691, 22.884], [4.414, 9.44, 22.459], [7.077, 0.69, 21.359], [3.826, 6.531, 18.407], [0.176, 9.539, 18.802], [9.648, 9.475, 13.971], [4.288, 1.586, 17.906], [2.937, 2.44, 21.071], [2.941, 5.938, 21.07], [5.925, 2.483, 18.727], [5.71, 0.691, 22.831], [1.827, 0.689, 21.355], [2.548, 9.548, 13.616], [4.617, 4.054, 18.648], [8.189, 9.44, 21.076], [1.829, 7.689, 21.356], [2.371, 4.902, 16.19], [8.52, 7.687, 22.884], [0.461, 7.691, 22.828], [7.076, 4.189, 21.356], [9.704, 4.04, 19.351], [8.269, 0.338, 17.192], [0.379, 2.581, 18.64], [6.413, 6.571, 16.125], [5.632, 9.508, 14.861], [3.949, 6.166, 14.796], [7.737, 8.602, 10.972], [8.726, 10.437, 12.478], [2.143, 7.132, 11.544], [9.911, 6.162, 12.99], [0.981, 8.477, 14.543], [3.97, 8.186, 14.0], [3.275, 10.316, 15.378], [1.462, 8.442, 16.013], [6.362, 6.049, 14.681], [4.799, 1.144, 11.976], [0.714, 5.354, 12.865], [7.099, 5.805, 17.247], [3.865, 7.737, 17.321], [0.416, 4.38, 15.138], [0.946, 2.63, 14.226]]}, "structure_after_r2SCAN": {"cell_angstrom": [10.5, 10.5, 28.0], "elements": "Si O Si O O Si Si O Si O O O O Si O Si O O O O Si O Si O O Si Si Si O O O O Si O O Si O O O Si O O O Si O Si O O O O O O O Si Si O O O O O O O Si Si Si O Si O O Si O O O Hf O O O Hf Hf O Hf O O O O O O O O O O Hf O O O Hf O O O Hf O O O O O Hf O O O Hf O Hf O Hf Hf O Hf O O O O O Hf Hf O Hf Hf O O O Hf O Hf Hf O O Hf O O O Hf O Hf Hf Be Y Y O O O Be O O O Be O Y O O Be Y O", "tags": "000011000110111111111010000111101010110101001101010011001110000000001100122111212212122122211111112122112221221221221211122211112212211221222111111111111111111111", "positions_angstrom": [[4.75, 7.036, 8.462], [2.42, 5.132, 5.716], [0.911, 1.338, 5.981], [9.968, 1.146, 5.212], [9.307, 5.587, 14.26], [7.44, 5.732, 9.118], [4.015, 5.354, 6.094], [6.361, 6.863, 8.672], [9.177, 10.267, 5.645], [10.216, 8.307, 9.602], [3.031, 1.195, 12.809], [8.077, 5.046, 7.815], [0.924, 0.022, 13.084], [1.443, 1.572, 12.904], [3.333, 5.165, 12.972], [9.154, 7.692, 10.67], [2.302, 4.673, 10.508], [8.662, 6.321, 9.977], [5.209, 3.494, 15.68], [2.236, 8.579, 9.25], [1.313, 4.618, 9.219], [4.184, 5.686, 7.703], [3.045, 8.148, 10.607], [8.884, 2.545, 7.927], [4.571, 6.675, 5.306], [6.017, 2.934, 6.069], [1.333, 4.062, 6.31], [7.276, 3.864, 11.365], [9.811, 7.468, 12.162], [6.104, 9.934, 12.456], [3.371, 9.418, 11.502], [9.097, 10.41, 7.285], [10.023, 2.497, 10.601], [2.568, 8.235, 5.325], [6.052, 3.113, 12.009], [8.727, 3.839, 6.954], [6.071, 1.272, 14.412], [5.607, 0.948, 9.907], [7.56, 3.459, 5.864], [7.604, 9.409, 12.287], [10.188, 4.301, 6.317], [6.786, 4.526, 9.965], [1.618, 2.688, 5.475], [0.97, 7.788, 8.678], [1.031, 6.165, 8.792], [6.505, 2.569, 15.258], [4.386, 8.223, 7.402], [0.758, 2.186, 11.569], [6.209, 0.022, 7.321], [9.767, 1.092, 9.758], [0.701, 8.116, 7.143], [10.209, 9.089, 5.125], [10.51, 3.766, 9.678], [2.19, 5.517, 11.925], [6.171, 10.5, 5.691], [0.667, 1.459, 7.581], [7.848, 8.637, 13.754], [7.757, 5.086, 12.331], [4.265, 7.299, 9.96], [5.818, 1.536, 5.23], [7.659, 10.104, 5.115], [1.819, 3.884, 7.831], [4.148, 8.184, 5.779], [5.887, 1.155, 8.431], [1.2, 8.951, 5.839], [4.926, 4.071, 5.677], [9.696, 1.158, 8.171], [5.078, 9.391, 5.19], [8.592, 2.911, 11.198], [7.793, 5.038, 13.944], [1.77, 10.483, 5.851], [5.759, 2.565, 7.64], [7.005, 7.514, 18.978], [4.884, 2.297, 22.203], [0.884, 9.3, 20.615], [7.47, 4.057, 18.938], [7.62, 3.537, 14.536], [6.233, 9.234, 18.43], [7.55, 7.547, 21.1], [1.506, 9.477, 16.806], [4.886, 5.796, 22.202], [3.741, 0.548, 22.625], [7.225, 0.507, 18.942], [6.183, 7.545, 22.572], [10.15, 3.268, 16.656], [0.886, 5.799, 20.614], [6.134, 9.299, 20.616], [2.847, 7.322, 16.305], [0.931, 4.047, 22.569], [8.66, 2.297, 20.811], [8.662, 5.797, 20.809], [3.683, 3.353, 17.068], [5.566, 7.45, 16.247], [10.07, 0.875, 18.313], [2.319, 4.063, 18.664], [6.07, 5.7, 18.532], [2.2, 2.027, 16.862], [6.91, 9.772, 16.639], [8.99, 4.047, 22.622], [2.098, 6.035, 17.879], [6.131, 2.298, 20.616], [3.742, 7.548, 22.624], [7.312, 2.107, 16.677], [1.753, 7.68, 18.936], [0.881, 2.296, 20.612], [10.136, 2.296, 22.199], [3.74, 4.048, 22.627], [9.516, -0.024, 15.285], [6.182, 4.046, 22.572], [10.138, 9.296, 22.203], [4.343, 9.128, 17.847], [10.135, 5.796, 22.2], [0.934, 0.548, 22.572], [9.252, 4.708, 17.624], [2.299, 4.047, 21.099], [3.412, 9.298, 20.812], [3.148, 0.192, 17.101], [6.134, 5.796, 20.615], [9.296, 9.024, 17.825], [10.782, 5.873, 17.012], [2.062, 0.48, 18.949], [8.992, 0.549, 22.627], [4.886, 9.297, 22.201], [7.549, 0.547, 21.101], [4.223, 6.374, 18.135], [0.565, 9.413, 18.571], [9.893, 9.36, 13.765], [4.688, 1.477, 17.66], [3.409, 2.298, 20.814], [3.413, 5.796, 20.812], [6.325, 2.342, 18.49], [6.182, 0.549, 22.574], [2.298, 0.546, 21.097], [2.785, 9.474, 13.464], [5.026, 3.91, 18.474], [8.661, 9.298, 20.818], [2.301, 7.547, 21.098], [2.724, 4.792, 16.03], [8.992, 7.544, 22.626], [0.933, 7.548, 22.57], [7.548, 4.047, 21.098], [10.112, 3.937, 19.129], [8.665, 0.234, 16.982], [0.762, 2.466, 18.413], [6.738, 6.523, 15.924], [5.844, 9.405, 14.73], [4.232, 6.092, 14.649], [7.799, 8.556, 10.909], [8.896, 10.384, 12.341], [2.181, 7.112, 11.512], [10.028, 6.13, 12.92], [1.243, 8.378, 14.377], [4.194, 8.088, 13.822], [3.63, 10.257, 15.171], [1.785, 8.319, 15.824], [6.593, 5.974, 14.5], [5.1, 1.304, 12.153], [0.776, 5.27, 12.72], [7.449, 5.696, 16.989], [4.216, 7.644, 17.135], [0.75, 4.348, 14.966], [1.113, 2.519, 14.12]]}, "run_times": ["melt and quench of 2 cells with the learned potential PET-MAD, 64 runs (162 atoms): 2,547 to 5,842 s each on 4 vCPUs (AMD EPYC, Intel Xeon).", "r²SCAN relaxation, 128 runs (162 atoms): 96 to 943 s each on 16 vCPUs (AMD EPYC, Intel Xeon).", "HSE06 single point, 4 runs (162 atoms): 410 to 901 s each on 16 vCPUs (AMD EPYC, Intel Xeon)."]}